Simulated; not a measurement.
{"formula": "TaIrB3", "space_group": "Cmcm", "property": "optical response and colour of a metal", "method": {"name": "r²SCAN", "program": "dft", "known_error": "In our tests on 21 metals, its reflectance near 633 nm missed the measured one by 4 percentage points in the median, but by 19 to 28 in copper, TiN and AuAl₂, and in an earlier test by 38 in VN."}, "notes": ["The spectrum is that of independent particles, without local fields or spin–orbit coupling. The free electrons' damping isn't calculated, but taken as 0.1 eV. The transitions between bands are smeared by 0.1 eV, and their lifetimes, which would smooth peaks and dips, are left out.", "A reflectance is a flat surface's at normal incidence, and the colour is that of its mirror reflection in daylight. They and ε are means over polarisations. The film is free-standing and has that mean ε, and the sunlight is AM1.5G. The sphere is far smaller than the wavelength, and a value for a range is a mean over photon energy. The dip is the lowest clear local minimum from 390 to 750 nm, and its place is only rough.", "The lowest plasmon is taken as the first energy at which ε₁ rises through zero with an ε₂ under 2, or under 5 if that zero is sharp."], "structure": {"cell": {"a": 3.303, "b": 18.235, "c": 3.165}, "sites": [["Ta", "4c", 0, 0.0731, 0.25], ["Ir", "4c", 0, 0.7971, 0.25], ["B", "4c", 0, 0.3765, 0.25], ["B", "4c", 0, 0.4752, 0.25], ["B", "4c", 0, 0.6774, 0.25]], "relaxed_in": "r²SCAN", "starting_structure": "a calculated one from the Alexandria database"}, "values": {"unscreened_plasma_energy_of_free_electrons_eV": 4.72, "least_unscreened_plasma_energy_over_polarisations_eV": 3.49, "polarisation_of_plasmon_and_onset": "along c", "lowest_plasmon_eV": null, "interband_onset_eV": null, "reflectance_percent": {"450 nm": 55, "550 nm": 50, "633 nm": 55, "650 nm": 56}, "permittivity_at_633_nm": {"ε1": 0.95, "ε2": 22}, "dip_in_reflectance": {"wavelength_nm": 520, "reflectance_percent": 48}, "interband_ε2": {"0.5 eV": 51, "0.75 eV": 44, "1 eV": 36, "1.25 eV": 31, "1.5 eV": 29, "2 eV": 21, "3 eV": 17, "5 eV": 9.4}, "colour_CIELAB": {"L*": 77, "a*": 6, "b*": -3, "C*": 7}, "sunlight_absorbed_by_an_opaque_piece_percent": 42, "daylight_through_a_10_nm_film_percent": 23, "width_of_hyperbolic_range_eV": 0.0, "absorption_of_a_small_sphere_in_water_um2_per_um3": {"400 to 700 nm": 12, "700 to 1350 nm": 4.5}, "mean_interband_ε2_from_800_to_2500_nm": 38}, "ground_state": {"method": "r²SCAN", "program": "dft", "energy_above_hull_meV_per_atom": 91, "magnetic_order": "none"}, "notes_on_the_results": {"notes": ["The free electrons' plasma energy is 4.72 eV (4.9 along a, 3.5 along b and 5.6 along c). The plasmon is given for light polarised along c, where the crystal conducts best. That polarisation's ε₁ first rises through zero at 2.09 eV, but with an ε₂ of 18 that is too damped to count as a plasmon. That polarisation has no plasmon up to 24 eV.", "Up to 8 eV, the mean ε₂ of the transitions between bands has a local peak of 25 at 2.8 eV. For light polarised along c, the ε₂ of the transitions between bands is already over 1 at 0.3 eV, the lowest energy that is looked at, so no onset is given.", "At 633 nm, by axis, ε is −3.6 + 23i along a, 7.3 + 24i along b and −0.81 + 19i along c. Depending on the polarisation, it reflects 59% along a, 53% along b and 54% along c, a contrast of 7 points by the unrounded values.", "The absorption of a small sphere of it in water has no strong, clear peak between 0.5 and 5 eV, but rises to 45 μm² per μm³ by 5 eV. The sphere's plasmon needs ε₁ near −3.5 and a small ε₂.", "From 2.80 eV to 4.12 eV, ε₁ is negative for one polarisation and positive for another, and that is the widest of several such stretches. But to count as hyperbolic it has to be larger in size than ε₂ in both, and no such range is 0.05 eV wide. Within that stretch it comes nearest at 3.48 eV, where ε is 4.4 + 17i along a, −2.3 + 16i along b and 2.8 + 12i along c."]}, "run_times": {"this_property": ["r²SCAN single point with independent-particle optics (10 atoms, 630 k-points, 54 empty bands, k·p interpolation between the k-points): 17 min on 4 vCPUs (AMD EPYC)."]}}